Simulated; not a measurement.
{"formula": "K2SrU2O7", "space_group": "I4/mmm", "property": "refractive index and optical absorption", "method": {"name": "r²SCAN+U by independent particles, moved to HSE06's gap, without excitons, local fields, phonons or spin–orbit coupling", "program": "dft", "known_error": "We have no test on magnets, and in our tests on 54 other crystals with direct gaps over 1.2 eV, it missed the refractive index measured below the gap by 3% on average."}, "notes": ["In a magnet one shift for all transitions is crude, and those within an ion's own shell, which colour many such crystals, are missing. With uranium, spin–orbit coupling could lower the edge by anything from almost nothing to about 1.2 eV, and no value from this spectrum is corrected for that. If p, d or f levels of uranium form a band edge, spin–orbit coupling mixes them, which can brighten a weak or forbidden transition, though not one that parity forbids, and can shrink the spread between polarisations. r²SCAN+U misplaces the f levels of uranium, so the transitions from or to them are unreliable.", "Spin–orbit coupling, which is left out, splits a partly filled f shell, and may change the gap and this spectrum markedly.", "The onsets share the error of HSE06's gap. We have no test on such magnets, and in our tests on four magnetic dioxides of actinides HSE06 missed the measured gap by 0.3 eV on average.", "The remaining notes are on the crystal's structure and ground state.", "The ground state's moments on uranium are the spins alone, without the orbital moments that spin–orbit coupling brings. The real moments on uranium, and their order, may be quite different, or they may vanish.", "In our tests on UO₂, CeO₂ and CeF₃, the gap in r²SCAN+U was about 1 to 3 eV too narrow (against the measured gaps in Chen and Kaltsoyannis, J. Phys. Chem. C 126, 11426, 2022; Lukens et al., Chemical Science, 2023; and Itoh et al., Journal of Luminescence, 2009).", "With spin–orbit coupling a gap in r²SCAN+U is usually too narrow, so it needn't be nearer the real one than the gap without.", "r²SCAN+U can choose the wrong magnetic order, or give one to a crystal that really has none."], "structure": {"cell": {"a": 4.338, "c": 22.082}, "sites": [["K", "4e", 0, 0, 0.1935], ["Sr", "2a", 0, 0, 0], ["U", "4e", 0, 0, 0.4026], ["O", "2b", 0, 0, 0.5], ["O", "4e", 0, 0, 0.3125], ["O", "8g", 0, 0.5, 0.0848]], "relaxed_in": "r²SCAN+U (U = 1 eV on uranium)", "starting_structure": "a calculated one from the Alexandria database"}, "values": {"refractive_index_at_long_wavelengths": 1.89, "electronic_permittivity": 3.56, "refractive_index_at_589_nm": 1.92, "refractive_index_at_589_nm_by_polarisation": {"across c": 1.9, "along c": 1.97}, "birefringence_at_long_wavelengths": 0.066, "birefringence_at_589_nm": 0.067, "abbe_number": 33, "onset_of_direct_absorption_at_1_per_μm_eV": 5.17, "onset_above_band_gap_eV": 1.4, "onset_of_direct_absorption_at_10_per_μm_eV": 5.56, "direct_absorption_at_589_nm_per_μm": 0, "efficiency_of_an_ideal_solar_cell_0.5_μm_thick_by_direct_absorption_percent": 0.1}, "ground_state": {"method": "r²SCAN+U", "program": "dft", "energy_above_hull_meV_per_atom": 34, "magnetic_order": "antiferromagnetic"}, "notes_on_the_results": {"notes": ["Every transition is moved up by 1.31 eV, which makes the least direct gap 3.80 eV, as in HSE06. The band gap in HSE06 is 3.77 eV, and without phonons nothing is absorbed between the two.", "The transition across r²SCAN+U's least direct gap is forbidden or nearly so: its Kane energy 2|p|²/m is under 0.01 eV. The first transition at that point whose mean Kane energy is 1 eV or more lies 1.80 eV higher.", "Direct absorption that is under 1 per μm, but can still matter in a thick piece, begins at the least direct gap of 3.80 eV.", "Some polarisation reaches 1 per μm at 4.95 eV, and at 5.33 eV all of them do, a spread of 0.39 eV. By axis, it is first reached at 4.95 eV across c and 5.33 eV along c. In between, the strongest absorption falls back to 0.98 per μm, at 5.09 eV.", "Up to 11 eV, the mean ε₂, smoothed by 0.1 eV, has peaks of 4.5 at 6.0 eV, 4.0 at 8.2 eV, 4.3 at 9.0 eV and 4.4 at 9.9 eV."]}, "run_times": {"this_property": ["HSE06 single point with band energies, 2 runs (24 atoms, 20 k-points, bands at 4 k-points, spin-polarised): 5.1 to 12 min each on 16 vCPUs.", "PBEsol+U single point, 2 runs (24 atoms, 9 k-points, spin-polarised): 46 to 54 s each on 4 vCPUs (Intel Xeon).", "PBEsol+U search for the lowest filling of the orbitals (24 atoms, 9 k-points, spin-polarised, light settings): 45 s on 4 vCPUs (Intel Xeon).", "r²SCAN+U single point with independent-particle optics, 2 runs (24 atoms, 100 k-points, spin-polarised): 86 s (1 k-point for the optics, 95 empty bands) and 41 min (142 empty bands, k·p interpolation between the k-points) on 16 vCPUs (Intel Xeon).", "Together these used 16 vCPU-hours."]}}